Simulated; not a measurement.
{"formula": "SeO2", "space_group": "Pmc2_1", "property": "Pockels effect", "method": {"name": "r²SCAN perturbation theory for χ⁽²⁾, the Raman tensors and the Born charges, and r²SCAN+rVV10 finite displacements for the vibrations at Γ, in a clamped cell at 0 K and at low optical frequency", "program": "The DFT code, with our own scripts for combining those by Veithen, Gonze and Ghosez's formula", "known_error": "In our tests on ten bulk crystals with gaps over 1.5 eV in r²SCAN, a main entry was typically 16% from the measured one and 0.6 to 1.3 times it, but three or four times off against films of AlN and GaN, and other entries were rougher."}, "notes": ["r is in Voigt's notation, with x, y and z along a, b and c. Symmetry gives the entries that aren't listed, and all change sign in the inverted crystal.", "Each largest value is over all polarisations of the light and directions of the field. The field's sense, which isn't given, is the one that makes r positive, and its parts' signs follow that.", "A field E changes the refractive index n by −n³rE/2.", "The remaining notes are on the crystal's structure and ground state.", "The gap in r²SCAN+rVV10 is typically 20 to 30% too narrow, by our tests."], "structure": {"cell": {"a": 5.081, "b": 4.496, "c": 14.602}, "sites": [["Se", "2a", 0, 0.0252, 0], ["Se", "2a", 0, 0.4576, 0.2522], ["Se", "2b", 0.5, 0.1651, 0.6892], ["Se", "2b", 0.5, 0.4123, 0.9418], ["O", "2a", 0, 0.1024, 0.2321], ["O", "2a", 0, 0.3264, 0.474], ["O", "2b", 0.5, 0.0254, 0.5864], ["O", "2b", 0.5, 0.4428, 0.3397], ["O", "4c", 0.249, 0.4409, 0.669], ["O", "4c", 0.2502, 0.1366, 0.9195]], "relaxed_in": "r²SCAN+rVV10", "starting_structure": "a calculated one from the Materials Project"}, "values": {"largest_r_pm_per_V": 11.5, "largest_n3r_pm_per_V": 88.5, "largest_n3r_over_the_permittivity_along_the_field_pm_per_V": 9.62, "of_the_largest_r": {"light_polarised": "at θ = 40° from z and φ = 0° from x", "field": "at θ = 56° from z and φ = 0° from x", "electrons_part_pm_per_V": 2.26, "ions_part_pm_per_V": 9.19, "clamped_permittivity_along_the_field": 14.3, "vibrations_that_give_most": [{"frequency_cm-1": 263, "part_pm_per_V": 3.25, "kinetic_energy": "84% on O and 16% on Se"}, {"frequency_cm-1": 150, "part_pm_per_V": 1.31, "kinetic_energy": "98% on O"}]}, "of_the_largest_n3r": {"light_polarised": "at θ = 50° from z and φ = 0° from x", "field": "at θ = 61° from z and φ = 0° from x", "refractive_index": 2.006, "r_pm_per_V": 11.0, "electrons_part_pm_per_V": 2.1, "ions_part_pm_per_V": 8.86, "vibrations_that_give_most": [{"frequency_cm-1": 263, "part_pm_per_V": 3.39, "kinetic_energy": "84% on O and 16% on Se"}, {"frequency_cm-1": 150, "part_pm_per_V": 1.37, "kinetic_energy": "98% on O"}]}, "of_the_largest_n3r_over_the_permittivity": {"light_polarised": "at θ = 40° from z and φ = 0° from x", "field": "at θ = 14° from z and φ = 0° from x", "refractive_index": 1.946, "r_pm_per_V": 8.52, "electrons_part_pm_per_V": 2.13, "ions_part_pm_per_V": 6.39, "clamped_permittivity_along_the_field": 6.52, "vibrations_that_give_most": [{"frequency_cm-1": 575, "part_pm_per_V": 1.02, "kinetic_energy": "75% on O and 25% on Se"}, {"frequency_cm-1": 263, "part_pm_per_V": 0.96, "kinetic_energy": "84% on O and 16% on Se"}]}, "r_pm_per_V": {"r51": -9.7, "r33": -8.51, "r13": -3.2, "r42": -2.41, "r23": 0.37}, "electrons_parts_pm_per_V": {"r51": -1.54, "r33": -2.3, "r13": -1.1, "r42": -0.47, "r23": -0.4}, "ions_parts_pm_per_V": {"r51": -8.16, "r33": -6.21, "r13": -2.1, "r42": -1.94, "r23": 0.77}, "refractive_indices_for_light_polarised": {"along a": 2.165, "along b": 1.975, "along c": 1.83}}, "measured": ["Measured on SeO2 (P42/mbc): refractive index 1.76 (at 589 nm, in the basal plane).", "Measured on SeO2 (P42/mbc): refractive index 1.76 (at 589 nm)."], "ground_state": {"method": "r²SCAN+rVV10", "program": "dft", "energy_above_hull_meV_per_atom": 0, "magnetic_order": "none"}, "notes_on_the_results": {"notes": ["The electrons' response keeps r²SCAN's own gap, which is about 4.2 eV on its k-mesh, though a mesh can miss the band edges. The cell is clamped, as above its acoustic resonances, so the part that a piezoelectric strain adds is left out."]}, "run_times": {"this_property": ["r²SCAN DFPT Raman tensors and χ⁽²⁾ with their ground state (24 atoms, 24 k-points, 40-point k-mesh for the density and further k-points of its own for the field's response): 1.9 min on 16 vCPUs (AMD EPYC).", "r²SCAN+rVV10 finite-difference Γ-point phonons with their ground state (24 atoms, 32 k-points): 4.2 min on 16 vCPUs (AMD EPYC).", "r²SCAN DFPT permittivity and Born charges with their ground state (24 atoms, 32 k-points, further k-points of its own for the field's response): 28 s on 16 vCPUs (AMD EPYC).", "Together these used 1.7 vCPU-hours."]}}